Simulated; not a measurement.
{"formula": "CuIBr5", "space_group": "P-1", "property": "relaxed structure and formation energy", "method": {"name": "r²SCAN+rVV10", "program": "dft", "known_error": "On layered crystals in our tests, it missed measured formation enthalpies by 0.08 eV per atom and volumes by 1.9% on average. Its competing phases and elements may have used any of our builds. Put on one zero, their energies agreed within 0.13 meV per atom in nine of ten, but about one magnetic run in fifty ended in another state."}, "notes": ["A learned potential took the relaxation's first steps, and DFT finished it. No distortion of lower symmetry was looked for, except any that an order of spins or orbitals brings, so the crystal may be unstable against one.", "The values with spin–orbit coupling rest on a further run, with no atom moved and the spins started along c. All the others leave it out.", "The hull is built from a list of measured and predicted phases of these elements, in the same method. Most of those were relaxed by a learned potential and then loosely by DFT, which in a few left the potential's cell as it was.", "In our tests the cohesive energies of 22 transition metals missed by 0.4 eV per atom on average, and a compound carries its elements' errors in proportion.", "A label such as Cu1 counts that element's sites, in the structure's order.", "The formation energy is relative to fcc Cu, solid I₂ and solid Br₂.", "Our list of phases has no other structure of this formula, so none was compared.", "Without a U, the gap in r²SCAN+rVV10 of a compound with moments on an open d shell can be several times too narrow.", "r²SCAN+rVV10 can choose the wrong magnetic order, or give one to a crystal that really has none."], "structure": {"cell": {"a": 7.907, "b": 8.546, "c": 8.492, "alpha": 115.28, "beta": 88.3, "gamma": 110.5}, "sites": [["Cu", "1a", 0, 0, 0], ["Cu", "1g", 0, 0.5, 0.5], ["I", "2i", 0.2569, 0.1383, 0.4865], ["Br", "2i", 0.0162, 0.6956, 0.8147], ["Br", "2i", 0.2258, 0.7932, 0.391], ["Br", "2i", 0.234, 0.2069, 0.8164], ["Br", "2i", 0.291, 0.5049, 0.578], ["Br", "2i", 0.3006, 0.0845, 0.1422]], "relaxed_in": "r²SCAN+rVV10", "before_relaxation": {"source": "a calculated one from the Alexandria database", "space_group": "P-1", "cell": {"a": 8.555, "b": 8.795, "c": 8.806, "alpha": 115.62, "beta": 93.03, "gamma": 107.07}, "sites": [["Cu", "1a", 0, 0, 0], ["Cu", "1g", 0, 0.5, 0.5], ["I", "2i", 0.249, 0.1464, 0.497], ["Br", "2i", 0.0502, 0.7232, 0.8059], ["Br", "2i", 0.232, 0.8146, 0.4047], ["Br", "2i", 0.2421, 0.2255, 0.8184], ["Br", "2i", 0.2755, 0.5042, 0.5763], ["Br", "2i", 0.2759, 0.0897, 0.1568]]}}, "values": {"formation_energy_eV_per_atom": -0.136, "energy_above_hull_meV_per_atom": 70, "cohesive_energy_eV_per_atom": 1.99, "band_gap_eV": 0.41, "gap_is_direct": false, "least_direct_gap_eV": 0.52, "density_g_per_cm3": 4.07, "volume_Å3_per_atom": 34.37, "magnetic_order": "ferrimagnetic", "kind_of_order_is_decided_in_this_method": true, "net_moment_μB_per_formula_unit": 0.0, "formation_energy_with_spin_orbit_eV_per_atom": -0.135, "band_gap_with_spin_orbit_eV": 0.41, "dimensions_of_bonding": 2, "is_polar": false, "nearest_neighbours_Å": {"Cu–Br": 2.39, "I–Br": 2.62}, "neighbours": {"Cu1 and Cu2": "6 Br (4 at 2.39 to 2.45 and 2 at 2.98 to 3.01 Å) [CuBr₆ octahedron, uneven bonds, angles 79 to 101°]", "I": "4 Br (2 at 2.62, 1 at 2.79 and 1 at 2.80 Å) [IBr₄ square]", "Br1": "2 Cu at 2.45 Å (137° apart)", "Br2 and Br3": "1 I at 2.62 Å and 1 Cu at 2.98 to 3.01 Å (I–Br–Cu 133 to 135°)", "Br4 and Br5": "1 Cu at 2.39 to 2.42 Å and 1 I at 2.79 to 2.80 Å (Cu–Br–I 105 to 108°)"}, "lowest_mixture_of_other_formulas": [{"formula": "IBr3", "space_group": "P-1", "share_of_atoms": 0.571, "formation_energy_eV_per_atom": -0.043, "structure_is_by_analogy": true}, {"formula": "CuBr2", "space_group": "C2/m", "share_of_atoms": 0.429, "formation_energy_eV_per_atom": -0.422, "structure_is_from": "the Materials Project"}], "energy_above_that_mixture_meV_per_atom": 70}, "notes_on_the_results": {"notes": ["Through its 6 Br, each Cu shares corners with 2 Cu (Cu–Br–Cu 137°) and 4 I. Through its 4 Br, I shares corners with 4 Cu.", "The strongest bonds, judged by their lengths, form layers, and the shortest contact between those is Br–Br at 3.54 Å.", "Its opposed Cu moments are equal, as in an antiferromagnet, and it counts as ferrimagnetic only because no symmetry relates their sites.", "The band gap runs from the top of the valence bands at the zone-boundary point k = (0.5, 0, −0.5) in the spin of the negative moments to the bottom of the conduction bands at the zone-boundary point k = (0, 0.5, 0) in the other. The least direct gap within one spin lies at the zone-boundary point k = (0, 0.5, 0). Here k is in the reciprocal axes of the conventional cell."]}, "run_times": {"relaxation_and_ground_state": ["The learned potential PET-MAD, first guess at the structure, which DFT may not use (14 atoms): 9 s on 4 vCPUs (AMD EPYC).", "r²SCAN+rVV10 single point (14 atoms, 3×3×3 k-mesh, spin-polarised): 58 s on 16 vCPUs (Intel Xeon).", "r²SCAN+rVV10 relaxation, 11 runs: from 22 s (14 atoms, 100 k-points, spin-polarised, 2 steps) to 2.5 min (14 atoms, 100 k-points, spin-polarised, 13 steps) on 16 vCPUs (Intel Xeon), summing to 13 min.", "r²SCAN+rVV10 single point, 23 runs: from 7 s (14 atoms, 48 k-points, light settings) to 51 s (28 atoms, 24 k-points, spin-polarised, light settings) on 16 vCPUs (Intel Xeon), summing to 7.8 min.", "r²SCAN+rVV10 single point with band energies, 3 runs (14 atoms, spin-polarised): from 18 s (36 k-points, bands at 18 k-points) to 58 s (96 k-points, bands at 191 k-points) on 16 vCPUs (Intel Xeon), summing to 1.9 min.", "r²SCAN+rVV10+SOC single point with band energies (14 atoms, 36 k-points, bands at 18 k-points): 48 s on 16 vCPUs (Intel Xeon).", "Together these used 6.6 vCPU-hours."]}}